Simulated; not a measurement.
{"material": "amorphous SiO₂/largely crystalline HfO₂ with an oxide layer of 50% La and 50% Ra", "family": "dipole layers between amorphous silica and largely crystalline hafnia", "design": {"dopant": "La", "codopant": "Ra", "share": 50}, "added_cations_1e14_per_cm2": {"La": 3.63, "Ra": 3.63}, "method": "Learned potentials made this structure. NEP89 quenched the two films, and PET-MAD relaxed them, and then, with every mass set to 25 u, melted the middle of the stack at 5000 K, held it at 3200 K for 4.5 ps, cooled it to 1400 K in 9 ps and then to 100 K, and relaxed it. r²SCAN at 500 eV (PAW, Γ point, dipole correction) then relaxed it for up to 12 steps, towards 0.12 eV/Å. Atoms tagged 0 stayed where the potentials put them, and those tagged 2 moved as one body. The undoped stacks' and crystalline oxides' values were calculated beforehand in the DFT code, with the same PAW files. A threshold shift is the vacuum step of a blank, which is the same stack with a layer of HfO₂, less this stack's.", "check_against_measurements": "This method missed its check: for six elements, differences between mean shifts were 0.32 V off, where 0.25 was allowed and predicting no change gives 0.44. That supports a large change's direction, and not its size. The other quantities are unchecked. No measured shift was compared for Ra.", "limits": "There is no silicon channel, gate metal or fixed charge, and the layer was put at the interface by hand. The potentials have no explicit long-range electrostatics. PET-MAD's energies favour large dipoles more than r²SCAN's do, so it probably exaggerates differences between layers. The slab's free faces can set its gap. The melt's height is fixed by an assumed volume for each oxide, which the added thickness mostly repeats.", "note": "This is one small glass. Its step scatters from glass to glass by 0.6 to 1.2 V, depending on the layer, so only the mean of many is a prediction. A state's shares are as the DFT code divides it among the atoms, and another division would give other shares.", "zero_of_the_shifts": "The blank only adds HfO₂ to HfO₂, which should shift nothing, yet its vacuum step lies 0.26 ± 0.05 V from that of the stack with no layer, for an unknown cause. So the zero of these shifts is unsure by about that much, and those from the blank were mostly more negative than the measured ones.", "threshold_shift_of_all_cells_V": {"mean": -1.103, "standard_error": 0.084, "cells": 127, "mean_from_the_stack_with_no_layer": -0.842}, "r2SCAN": {"vacuum_step_hafnia_less_silica_eV": -0.789, "slab_gap_eV": 3.312, "highest_filled_state_shares": {"O": 0.9, "Si": 0.01, "Hf": 0.0, "Ra": 0.06, "La": 0.03}, "lowest_empty_state_shares": {"O": 0.44, "Si": 0.0, "Hf": 0.55, "Ra": 0.0, "La": 0.0}, "threshold_shift_V": -0.628, "largest_force_left_eV_per_angstrom": 1.901, "dopants": {"La": {"effective_coordination_number": 5.62, "oxygen_bond_angstrom": 2.447, "share_of_its_oxygens_on_Si": 0.75, "share_of_its_oxygens_on_Hf": 0.35}, "Ra": {"effective_coordination_number": 5.64, "oxygen_bond_angstrom": 2.782, "share_of_its_oxygens_on_Si": 0.33, "share_of_its_oxygens_on_Hf": 0.75}}, "Si_O_Si_bridges": 40, "oxygens_on_one_Si": 15, "O_O_bonds": 0}, "structure_from_the_learned_potentials": {"cell_angstrom": [10.5, 10.5, 30.0], "elements": "O O O O O O Si O O O O O Si Si O O Si O O Si O O Si Si O O O Si O Si Si O O O O O Si O O O Si O O Si Si Si O Si Si Si Si Si O O Si Si O O O O O Si O O Si O O O O O O O Hf O Hf Hf O Hf Hf Hf O Hf O O O O O O O Hf Hf O Hf Hf O O O O Hf O O O Hf O O O O Hf O O O O O Hf O O O Hf Hf Hf O Hf O O O Hf Hf O O O O O O O O O O Hf Hf O O O Hf O O O Ra O La La La O O La O Ra Ra Ra O O O O", "tags": "110111010000111101000011111101010110011010100010111110011111100110000001211121212222122121212111212211212112111221112111122221221122122221211122111111111111111111", "positions_angstrom": [[10.056, 7.051, 11.881], [3.783, 10.08, 13.599], [5.738, 10.232, 6.377], [6.649, 3.934, 11.263], [3.579, 9.136, 16.544], [7.252, 1.434, 11.26], [6.43, 6.566, 7.606], [0.588, 8.177, 16.071], [1.25, 0.537, 7.49], [0.655, 1.933, 5.37], [3.642, 8.702, 6.816], [6.142, 5.999, 9.127], [10.101, 5.625, 12.85], [4.754, 6.27, 10.028], [10.054, 1.381, 9.213], [5.24, 1.523, 12.864], [0.728, 7.141, 8.007], [2.338, 2.047, 9.438], [9.621, 7.134, 5.46], [8.644, 1.46, 8.345], [10.139, 5.967, 7.764], [3.02, 0.403, 5.697], [7.127, 4.363, 12.804], [8.86, 8.258, 11.964], [7.286, 0.246, 13.701], [7.396, 7.793, 11.647], [1.914, 5.896, 15.949], [1.05, 6.943, 15.098], [0.461, 9.756, 5.265], [5.899, 8.127, 12.214], [0.999, 1.764, 8.527], [3.863, 4.994, 10.378], [2.16, 6.698, 7.354], [0.957, 7.399, 9.591], [5.097, 2.304, 9.79], [4.944, 6.432, 6.891], [1.363, 0.512, 5.874], [7.656, 2.576, 9.047], [10.277, 6.155, 14.386], [7.773, 0.113, 8.119], [3.836, 1.288, 9.558], [8.379, 9.39, 5.948], [1.34, 3.069, 15.697], [7.14, 9.61, 7.005], [4.124, 10.233, 6.755], [3.674, 7.267, 7.526], [7.43, 2.874, 13.532], [10.28, 2.947, 6.355], [0.545, 8.26, 10.865], [8.735, 10.177, 14.299], [4.468, 0.152, 12.295], [6.643, 2.616, 10.292], [6.058, 5.094, 13.709], [0.056, 8.493, 7.411], [9.87, 8.713, 5.958], [6.868, 1.531, 12.82], [9.595, 9.065, 10.765], [1.578, 9.064, 11.689], [8.591, 5.07, 12.729], [3.616, 2.006, 15.701], [9.047, 8.797, 13.469], [9.252, 5.818, 6.408], [8.962, 2.128, 6.893], [5.002, 6.988, 11.484], [2.58, 2.813, 14.66], [9.746, 4.379, 5.764], [3.961, 7.389, 9.121], [6.796, 8.162, 7.669], [7.65, 5.815, 6.813], [4.055, 0.388, 8.248], [0.745, 3.134, 7.67], [3.583, 0.626, 11.012], [5.185, 6.598, 23.205], [4.017, 2.189, 19.951], [3.376, 0.282, 20.376], [10.416, 5.494, 20.448], [5.184, 2.714, 24.678], [6.346, 8.847, 20.802], [3.434, 4.01, 24.308], [2.349, 5.657, 17.898], [1.685, 2.715, 24.681], [6.936, 9.261, 24.306], [10.435, 0.231, 22.92], [6.934, 2.76, 22.724], [8.296, 9.165, 20.491], [5.187, 7.966, 24.676], [5.184, 10.406, 24.73], [3.034, 3.774, 17.928], [3.433, 2.759, 22.723], [2.169, 2.044, 17.343], [3.435, 9.26, 24.306], [9.311, 1.024, 20.87], [6.932, 4.01, 24.308], [0.173, 2.475, 20.353], [4.465, 9.017, 19.632], [0.452, 2.258, 18.399], [3.435, 0.232, 22.916], [6.536, 1.674, 16.937], [8.683, 6.596, 23.206], [10.438, 8.011, 22.72], [1.651, 1.253, 21.12], [9.254, 3.854, 20.253], [10.435, 9.258, 24.307], [5.705, 8.044, 13.787], [3.436, 5.483, 22.919], [0.071, 9.47, 18.825], [5.487, 4.314, 20.932], [1.684, 6.596, 23.204], [1.243, 0.409, 16.296], [1.442, 4.045, 20.716], [0.743, 4.73, 12.241], [8.685, 7.965, 24.677], [8.684, 10.407, 24.735], [6.756, 5.688, 20.196], [0.442, 5.806, 18.587], [3.493, 5.688, 19.686], [10.436, 2.758, 22.726], [1.683, 9.367, 17.478], [10.25, 9.693, 20.76], [3.556, 3.905, 20.727], [8.498, 10.0, 15.85], [5.186, 1.347, 23.206], [3.436, 8.009, 22.721], [1.684, 5.156, 24.731], [5.184, 5.156, 24.733], [4.75, 7.988, 17.776], [1.685, 1.346, 23.208], [8.686, 2.716, 24.681], [2.571, 7.688, 18.48], [5.346, 0.192, 21.128], [8.681, 5.156, 24.734], [6.933, 5.482, 22.918], [1.471, 6.672, 21.166], [6.938, 8.011, 22.721], [1.684, 7.965, 24.675], [6.937, 0.234, 22.918], [1.686, 10.406, 24.734], [3.157, 7.568, 20.531], [10.434, 4.01, 24.31], [3.29, 4.147, 14.02], [5.216, 7.055, 21.189], [8.603, 6.363, 20.998], [8.687, 1.348, 23.209], [10.432, 5.483, 22.92], [6.209, 8.787, 16.813], [9.879, 0.729, 13.954], [8.64, 7.965, 17.472], [5.537, 9.614, 11.653], [2.652, 3.656, 11.717], [1.505, 10.065, 13.877], [5.436, 0.038, 15.639], [4.344, 6.268, 16.886], [2.148, 1.931, 13.368], [4.102, 6.477, 14.392], [2.743, 0.393, 18.455], [5.552, 3.924, 16.412], [9.349, 2.171, 16.179], [6.878, 2.14, 19.649], [2.027, 7.554, 13.973], [6.496, 7.487, 19.162], [6.98, 4.68, 18.577], [1.964, 9.269, 20.755]]}, "structure_after_r2SCAN": {"cell_angstrom": [10.5, 10.5, 30.0], "elements": "O O O O O O Si O O O O O Si Si O O Si O O Si O O Si Si O O O Si O Si Si O O O O O Si O O O Si O O Si Si Si O Si Si Si Si Si O O Si Si O O O O O Si O O Si O O O O O O O Hf O Hf Hf O Hf Hf Hf O Hf O O O O O O O Hf Hf O Hf Hf O O O O Hf O O O Hf O O O O Hf O O O O O Hf O O O Hf Hf Hf O Hf O O O Hf Hf O O O O O O O O O O Hf Hf O O O Hf O O O Ra O La La La O O La O Ra Ra Ra O O O O", "tags": "110111010000111101000011111101010110011010100010111110011111100110000001211121212222122121212111212211212112111221112111122221221122122221211122111111111111111111", "positions_angstrom": [[10.166, 6.965, 11.765], [3.885, 9.879, 13.5], [5.738, 10.232, 6.377], [6.608, 3.883, 11.183], [3.73, 8.141, 16.152], [7.291, 1.378, 11.156], [6.43, 6.566, 7.606], [0.653, 7.95, 15.638], [1.25, 0.537, 7.49], [0.655, 1.933, 5.37], [3.642, 8.702, 6.816], [6.142, 5.999, 9.127], [10.195, 5.454, 12.595], [4.74, 6.237, 10.031], [10.05, 1.382, 9.204], [5.34, 1.395, 12.808], [0.728, 7.141, 8.007], [2.329, 2.004, 9.452], [9.621, 7.134, 5.46], [8.644, 1.46, 8.345], [10.139, 5.967, 7.764], [3.02, 0.403, 5.697], [7.229, 4.294, 12.658], [8.944, 8.164, 11.854], [7.461, 0.176, 13.602], [7.485, 7.684, 11.54], [1.98, 5.693, 15.73], [1.144, 6.658, 14.764], [0.461, 9.756, 5.265], [6.013, 8.061, 12.145], [0.999, 1.764, 8.527], [3.876, 4.952, 10.41], [2.16, 6.698, 7.354], [1.048, 7.358, 9.557], [5.084, 2.275, 9.759], [4.944, 6.432, 6.891], [1.363, 0.512, 5.874], [7.636, 2.581, 8.984], [10.326, 5.868, 14.169], [7.773, 0.113, 8.119], [3.826, 1.263, 9.562], [8.379, 9.39, 5.948], [1.917, 2.915, 16.157], [7.14, 9.61, 7.005], [4.124, 10.233, 6.755], [3.674, 7.267, 7.526], [7.513, 2.81, 13.402], [10.28, 2.947, 6.355], [0.624, 8.217, 10.82], [8.842, 10.036, 14.287], [4.56, 0.036, 12.243], [6.632, 2.57, 10.234], [6.276, 5.098, 13.618], [0.056, 8.493, 7.411], [9.87, 8.713, 5.958], [6.969, 1.434, 12.738], [9.662, 8.976, 10.649], [1.636, 9.078, 11.6], [8.696, 4.927, 12.379], [3.972, 1.563, 15.706], [9.2, 8.752, 13.315], [9.252, 5.818, 6.408], [8.962, 2.128, 6.893], [5.043, 6.95, 11.477], [2.892, 2.536, 14.88], [9.746, 4.379, 5.764], [3.961, 7.389, 9.121], [6.796, 8.162, 7.669], [7.65, 5.815, 6.813], [4.055, 0.388, 8.248], [0.745, 3.134, 7.67], [3.625, 0.586, 11.015], [5.435, 5.549, 23.019], [3.922, 1.254, 19.358], [3.618, -0.633, 20.217], [10.679, 4.567, 20.193], [5.434, 1.665, 24.493], [6.605, 7.923, 20.671], [3.684, 2.961, 24.123], [2.54, 4.9, 17.495], [1.935, 1.666, 24.495], [7.186, 8.212, 24.12], [10.685, -0.818, 22.734], [7.184, 1.712, 22.538], [8.557, 8.213, 20.354], [5.437, 6.918, 24.49], [5.434, 9.358, 24.545], [3.467, 3.162, 18.048], [3.683, 1.711, 22.538], [2.894, 1.23, 17.553], [3.685, 8.212, 24.12], [9.548, 0.102, 20.691], [7.182, 2.962, 24.122], [0.468, 1.562, 20.3], [4.702, 8.099, 19.59], [1.102, 1.37, 18.444], [3.685, -0.816, 22.731], [6.615, 1.016, 16.901], [8.933, 5.548, 23.02], [10.688, 6.962, 22.534], [1.87, 0.225, 20.968], [9.559, 2.902, 19.944], [10.685, 8.209, 24.122], [5.923, 8.011, 13.728], [3.686, 4.434, 22.733], [0.319, 8.682, 18.592], [5.735, 3.37, 20.385], [1.934, 5.548, 23.018], [1.742, -0.036, 16.244], [1.731, 3.154, 20.592], [0.856, 4.561, 12.022], [8.935, 6.917, 24.491], [8.934, 9.358, 24.55], [7.063, 4.842, 19.879], [0.69, 4.903, 18.341], [3.769, 5.07, 19.324], [10.686, 1.709, 22.54], [1.896, 8.614, 17.2], [10.497, 8.796, 20.533], [3.77, 3.15, 20.067], [8.448, 9.604, 15.747], [5.436, 0.298, 23.02], [3.686, 6.961, 22.536], [1.934, 4.107, 24.546], [5.434, 4.108, 24.547], [4.861, 7.199, 17.655], [1.935, 0.298, 23.022], [8.936, 1.667, 24.495], [2.709, 6.944, 18.227], [5.583, -0.564, 20.921], [8.931, 4.107, 24.549], [7.183, 4.434, 22.733], [1.72, 5.697, 20.975], [7.188, 6.962, 22.535], [1.934, 6.916, 24.489], [7.187, -0.814, 22.732], [1.936, 9.357, 24.548], [3.361, 6.698, 20.398], [10.684, 2.962, 24.124], [3.615, 3.836, 14.152], [5.481, 6.096, 21.024], [8.873, 5.38, 20.803], [8.937, 0.299, 23.023], [10.682, 4.434, 22.735], [6.314, 8.113, 16.784], [10.033, 0.578, 14.153], [8.77, 7.356, 17.206], [5.64, 9.537, 11.55], [2.831, 3.494, 11.891], [1.606, 9.872, 13.863], [5.756, -0.543, 15.574], [4.54, 5.507, 16.664], [2.205, 1.788, 13.604], [4.264, 6.379, 14.362], [3.195, -0.736, 18.242], [6.063, 3.396, 16.041], [9.935, 1.874, 16.467], [7.126, 1.256, 19.448], [2.131, 7.161, 13.607], [6.749, 6.682, 19.003], [7.515, 4.069, 18.214], [2.165, 8.344, 20.594]]}, "run_times": ["melt and quench of 2 cells with the learned potential PET-MAD, 64 runs (162 atoms): 2,928 to 5,736 s each on 4 vCPUs (AMD EPYC, Intel Xeon).", "r²SCAN relaxation, 128 runs (162 atoms): 255 to 2,929 s each on 16 vCPUs (AMD EPYC, Intel Xeon).", "HSE06 single point, 4 runs (162 atoms): 498 to 577 s each on 16 vCPUs (AMD EPYC)."]}